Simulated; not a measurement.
{"formula": "Na2AmF6", "space_group": "P-1", "property": "band gap", "method": {"name": "HSE06, without phonons or spin–orbit coupling", "program": "our DFT code", "known_error": "We have no test on such magnets, and in our tests on four magnetic dioxides of actinides HSE06 missed the measured gap by 0.3 eV on average."}, "notes": ["With americium this gap may depend on the code: in our one test, of its diiodide, VASP's was 0.4 eV narrower than our DFT code's.", "Spin–orbit coupling, which is left out, splits a partly filled f shell, and may change this gap markedly.", "Coordinates of k are in the reciprocal axes of the conventional cell.", "The remaining notes are on the crystal's structure and ground state.", "Nearly all the compounds of Am from which the hull is built are copies of like elements' compounds, so a missing competing phase is likelier than usual.", "A partly filled 5f shell has several states in r²SCAN, and a calculation can end in one that is up to 0.1 eV per atom above the lowest, with another gap and another ranking of the magnetic orders. An order of the 5f electrons can distort a crystal far more here than it really does: in our tests it strained a cubic one by 3.5%. In our tests against measurement, r²SCAN bound trivalent americium too weakly, by about 0.8 eV for each Am atom, and tetravalent by 0.4. So it can make americium divalent where it really isn't.", "r²SCAN puts the filled 5f levels of americium too high and the empty ones too low, so the real gap may be much wider than r²SCAN's, as it was by 1.5 to 2 eV in our tests of three dioxides.", "r²SCAN can choose the wrong magnetic order, or give one to a crystal that really has none."], "caution": "The crystal's structure or ground state is in some doubt; see the notes after the results.", "values": {"band_gap_eV": 3.23, "gap_type": "direct", "valence_top_at": "zone-boundary point k = (0.5, 0, 0)", "conduction_bottom_at": "zone-boundary point k = (0.5, 0, 0)", "least_direct_gap_eV": 3.23, "band_gap_with_spin_orbit_eV": null}, "structure": {"cell": {"a": 6.006, "b": 7.135, "c": 10.427, "alpha": 89.96, "beta": 89.32, "gamma": 90}, "sites": [["Na", "2i", 0.2409, 0.0798, 0.2427], ["Na", "2i", 0.246, 0.3737, 0.5846], ["Na", "2i", 0.249, 0.6294, 0.9179], ["Na", "2i", 0.2541, 0.521, 0.2452], ["Am", "2i", 0.2467, 0.1371, 0.9082], ["Am", "2i", 0.2514, 0.8545, 0.575], ["F", "2i", 0.0052, 0.6375, 0.1062], ["F", "2i", 0.0123, 0.8852, 0.9163], ["F", "2i", 0.0514, 0.6781, 0.7043], ["F", "2i", 0.0875, 0.1004, 0.713], ["F", "2i", 0.1429, 0.1114, 0.4605], ["F", "2i", 0.1527, 0.6326, 0.4423], ["F", "2i", 0.3493, 0.3214, 0.0683], ["F", "2i", 0.3707, 0.9016, 0.0697], ["F", "2i", 0.3896, 0.8857, 0.7815], ["F", "2i", 0.4036, 0.3674, 0.8027], ["F", "2i", 0.4786, 0.8947, 0.403], ["F", "2i", 0.4971, 0.6361, 0.6084]], "relaxed_in": "r²SCAN", "starting_structure": "a guess, made by putting other elements into another crystal's structure, with its cell estimated from like compounds, by learned potentials and a fit to DFT's volumes"}, "ground_state": {"method": "r²SCAN", "program": "our DFT code", "energy_above_hull_meV_per_atom": 0, "band_gap_eV": 0.7, "band_gap_with_spin_orbit_eV": 0.58, "magnetic_order": "ferromagnetic", "kind_of_order_is_decided_in_this_method": false}, "notes_on_the_results": {"notes": ["Both edges belong to the majority spin.", "The valence bands are as high at the zone-boundary point k = (0.5, 0.5, 0), to within 0.01 eV.", "HSE06 with spin–orbit coupling isn't set up here for magnets. The change that the coupling makes in r²SCAN would leave a gap of 3.11 eV, but what it does to this partly filled shell there needn't hold in HSE06.", "The remaining notes are on the crystal's structure and ground state.", "The crystal's relaxation began in space group P-3 with 18 atoms in the primitive cell, and didn't keep that symmetry.", "The ground state's moments on americium are the spins alone, without the orbital moments that spin–orbit coupling brings. The real moments on americium, and their order, may be quite different, or they may vanish.", "The ground state's band edges weren't searched for again with spin–orbit coupling, so its gap with that may be too wide."]}, "run_times": {"this_property": ["Our DFT code, HSE06 single point with band energies, 2 runs (36 atoms, 18 k-points, bands at 7 k-points, spin-polarised): 21 to 31 min each on 16 vCPUs (Intel Xeon).", "Our DFT code, PBEsol+U single point, 2 runs (36 atoms, 6 k-points, spin-polarised): 70 to 90 s each on 4 vCPUs (Intel Xeon).", "Our DFT code, PBEsol+U search for the lowest filling of the orbitals (36 atoms, 6 k-points, spin-polarised, light settings): 4.4 min on 4 vCPUs (Intel Xeon).", "Together these used 14 vCPU-hours."]}}